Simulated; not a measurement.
{"formula": "Ba3ThS7", "space_group": "Imm2", "property": "refractive index and optical absorption", "method": {"name": "r²SCAN+rVV10 by independent particles, moved to HSE06's gap, without excitons, local fields, phonons or spin–orbit coupling", "program": "dft", "known_error": "In our tests on 54 crystals with direct gaps over 1.2 eV, it missed the refractive index measured below the gap by 3% on average, while Abbe numbers were about a quarter too high, and absorption near the edge was often only half the measured."}, "notes": ["The onsets share the error of HSE06's gap. In our tests on 150 semiconductors to which it gave 1 to 4 eV, HSE06 missed the measured gap by 0.3 eV on average, and was up to about 1 eV too narrow in ionic ones.", "Coordinates of k are in the reciprocal axes of the conventional cell.", "The remaining notes are on the crystal's structure and ground state.", "The gap in r²SCAN+rVV10 is typically 20 to 30% too narrow, by our tests."], "values": {"refractive_index_at_long_wavelengths": 2.25, "electronic_permittivity": 5.05, "refractive_index_at_589_nm": 2.35, "refractive_index_at_589_nm_by_polarisation": {"along a": 2.37, "along b": 2.38, "along c": 2.29}, "birefringence_at_long_wavelengths": 0.08, "birefringence_at_589_nm": 0.088, "abbe_number": 17, "onset_of_direct_absorption_at_1_per_μm_eV": 3.29, "onset_above_band_gap_eV": 0.41, "onset_of_direct_absorption_at_10_per_μm_eV": 4.11, "direct_absorption_at_589_nm_per_μm": 0, "efficiency_of_an_ideal_solar_cell_0.5_μm_thick_by_direct_absorption_percent": 1.7}, "structure": {"cell": {"a": 5.598, "b": 12.074, "c": 9.168}, "sites": [["Ba", "2a", 0, 0, 0], ["Ba", "4d", 0, 0.2598, 0.2963], ["Th", "2b", 0, 0.5, 0.9119], ["S", "2a", 0, 0, 0.3519], ["S", "4c", 0.3128, 0, 0.7057], ["S", "4d", 0, 0.2688, 0.9522], ["S", "4d", 0, 0.4131, 0.6132]], "relaxed_in": "r²SCAN+rVV10", "starting_structure": "a calculated one, made by putting other elements into a structure from the Materials Project or the Crystallography Open Database and relaxing it with the learned potential PET-OMat"}, "ground_state": {"method": "r²SCAN+rVV10", "program": "dft", "energy_above_hull_meV_per_atom": 0, "magnetic_order": "none"}, "notes_on_the_results": {"notes": ["Every transition is moved up by 0.79 eV, which makes the least direct gap 2.91 eV, as in HSE06. The band gap in HSE06 is 2.89 eV, and without phonons nothing is absorbed between the two.", "The transition across r²SCAN+rVV10's least direct gap, at a point near k = (0.5, 0, 0), is forbidden or nearly so: its Kane energy 2|p|²/m is under 0.01 eV. The first transition at that point whose mean Kane energy is 1 eV or more lies 2.06 eV higher.", "Direct absorption that is under 1 per μm, but can still matter in a thick piece, begins at the least direct gap of 2.91 eV.", "Some polarisation reaches 1 per μm at 3.25 eV, and at 3.74 eV all of them do, a spread of 0.49 eV. By axis, it is first reached at 3.61 eV along a, 3.74 eV along b and 3.25 eV along c.", "Up to 10 eV, the mean ε₂, smoothed by 0.1 eV, has peaks of 6.3 at 5.1 eV, 7.7 at 6.8 eV and 9.4 at 7.9 eV.", "Sunlight (AM1.5G) offers 2.5 mA/cm² above the band gap of 2.89 eV, of which a film 500 nm thick on a mirror, with no reflection at its front, absorbs 0.7. With only the radiative loss of a perfect absorber with that gap, a film's efficiency would be 1.7%."]}, "run_times": {"this_property": ["HSE06 single point with band energies (11 atoms, 45 k-points, bands at 7 k-points): 16 s on 16 vCPUs (AMD EPYC 9R45).", "r²SCAN+rVV10 single point with independent-particle optics (11 atoms, 72 k-points, 36-point k-mesh for the optics, 125 bands, k·p interpolation between the k-points): 32 s on 4 vCPUs (AMD EPYC).", "r²SCAN+rVV10 single point with independent-particle optics (11 atoms, 72 k-points, 1 k-point for the optics, 48 empty bands): 28 s on 4 vCPUs (AMD EPYC).", "Together these used 8.3 vCPU-minutes."]}}